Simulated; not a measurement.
{"formula": "SmIr3B2", "space_group": "P6/mmm", "property": "surface energy and work function", "of": {"face": "(1 0 -1 1)", "termination": "half a plane of Ir, with B at 0.43 Å beneath it as cut"}, "method": {"name": "r²SCAN on a slab", "program": "our DFT code", "known_error": "In our r²SCAN tests, work functions were 0.2 eV too low on average and up to 0.7 (37 faces of 16 crystals), and five elements' mean surface energies within 21% of measurement; compounds' are untested."}, "notes": ["The surface stress is rough: in our test on one face of a metal, it went from 0.8 to 1.9 N/m with the mesh and the thickness.", "The cut leaves half of one plane on each side, and a face that ends in a whole plane can have very different values.", "The slab is bare and stoichiometric. A learned potential (PET-OMat) chose its cut and starting positions, from which r²SCAN relaxed it. A reconstruction may have been missed, and no other thickness was tried.", "The values leave out spin–orbit coupling.", "The remaining notes are on the crystal's structure and ground state.", "Sm is calculated as trivalent, with its 4f electrons held in the core, so their moment and levels are left out. Its PAW file is pslibrary's, regenerated with an added f projector that was set by agreement with VASP.", "The ground state's values with spin–orbit coupling are our DFT code's without it, plus the changes that VASP finds in r²SCAN, since our DFT code can't add it with our PAW files that hold 4f electrons in the core."], "values": {"surface_energy_J_per_m2": 1.83, "work_function_eV": 3.99, "tensile_surface_stress_averaged_over_directions_N_per_m": 0.1, "outer_atoms_move_out_from_slab_middle_A": {"Ir": -0.46}}, "structure": {"cell": {"a": 5.48, "c": 3.127}, "sites": [["Sm", "1a", 0, 0, 0], ["Ir", "3g", 0.5, 0, 0.5], ["B", "2c", "1/3", "2/3", 0]], "relaxed_in": "r²SCAN", "starting_structure": "a calculated one from the Materials Project", "slab": {"atoms": 60, "thickness_A": 13.1, "surface_cell": {"a": 6.31, "b": 9.99, "gamma": 81.1}}}, "ground_state": {"method": "r²SCAN", "program": "our DFT code", "energy_above_hull_meV_per_atom": 20, "magnetic_order_without_4f_moments": "none"}, "notes_on_the_results": {"notes": ["The cut breaks 19.3 Ir–B (2.22 Å), 19.3 Sm–Ir (3.15 Å), 6.4 Ir–Ir (2.74 Å), 6.4 Sm–B (3.16 Å) and 3.2 Sm–Sm (3.13 Å) bonds per nm², for the two new faces together.", "Another cut of this face gives 1.85 J/m², as the mean of its two sides."]}, "run_times": {"this_property": ["The learned potential PET-OMat, first guess at the structure, which DFT may not use (6 atoms): 8 s on 4 vCPUs (AMD EPYC).", "The learned potential PET-OMat, screening and relaxations of candidate slabs, 3 runs (at most 112 atoms): from 35 s (1 face) to 3.6 min (11 faces) on 16 vCPUs (AMD EPYC), summing to 5.0 min.", "Our DFT code, r²SCAN relaxation in a fixed cell (30 atoms, 49 k-points, cell with vacuum, 6 steps): 2.4 min on 4 vCPUs (Intel Xeon Platinum 8488C).", "Our DFT code, r²SCAN relaxation in a fixed cell, 3 runs (cell with vacuum): from 18 s (18 atoms, 84 k-points, 5 steps) to 3.0 min (60 atoms, 24 k-points, 8 steps) on 16 vCPUs (AMD EPYC), summing to 4.4 min.", "Our DFT code, r²SCAN single point, 3 runs: from 4 s (12 atoms, 1,350 k-points) to 6 s (60 atoms, 54 k-points, cell with vacuum) on one H100 GPU, summing to 16 s.", "Our DFT code, r²SCAN single point, 2 runs (6 atoms): 31 s (2,520 k-points) and 44 s (2,500 k-points) on 4 vCPUs.", "Our DFT code, r²SCAN single point, 3 runs: from 15 s (12 atoms, 1,260 k-points) to 60 s (60 atoms, 60 k-points, cell with vacuum) on 16 vCPUs (AMD EPYC), summing to 97 s.", "Together these used 3.2 vCPU-hours and 16 s of an H100.", "These runs were for 4 cuts of its faces together."]}}